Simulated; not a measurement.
{"formula": "NbV3Te8", "space_group": "Cm", "property": "magnetic moments under pressure", "method": {"name": "r²SCAN+rVV10, from cells of slightly less and more volume with the shape and atoms relaxed, at 0 K", "program": "dft", "known_error": "In our tests of r²SCAN on three strongly magnetic metals, the net moment's fall with pressure was within 12% of the measured one in two of them, but three times too small in YFe₂, and in 29 crystals whose d ln m/d ln V was 1 or more, another meta-GGA found no magnetic order in half, and typically differed by a factor of two in the rest."}, "notes": ["Its molecules, chains or layers are only weakly bound to one another, so the modulus, and any slope per GPa, is rough.", "The values leave out spin–orbit coupling.", "The remaining notes are on the crystal's structure and ground state.", "r²SCAN+rVV10 can give a metal moments that are too large, or that the real one lacks, and can choose the wrong order."], "caution": "The crystal's structure or ground state is in some doubt; see the notes after the results.", "structure": {"cell": {"a": 12.617, "b": 7.323, "c": 8.202, "beta": 121.15}, "sites": [["Nb", "2a", 0, 0, 0], ["V", "2a", 0.4854, 0, 0.0042], ["V", "4b", 0.2576, 0.2249, 0.0049], ["Te", "2a", 0.2436, 0, 0.738], ["Te", "2a", 0.2543, 0, 0.263], ["Te", "2a", 0.7412, 0, 0.2231], ["Te", "2a", 0.7443, 0, 0.7633], ["Te", "4b", 0.0011, 0.2543, 0.26], ["Te", "4b", 0.003, 0.2572, 0.7597]], "relaxed_in": "r²SCAN+rVV10", "starting_structure": "a calculated one from the Alexandria database"}, "values": {"log_moment_slope_with_log_volume": 0.47, "hydrostatic_bulk_modulus_GPa": 27.7}, "ground_state": {"method": "r²SCAN+rVV10", "program": "dft", "energy_above_hull_meV_per_atom": 80, "magnetic_order": "antiferromagnetic", "kind_of_order_is_decided_in_this_method": false}, "notes_on_the_results": {"notes": ["With 2% less and more volume (steps of 0.02 in ln V), and the shape and atoms relaxed, in the same magnetic order, the pressure changes by +0.61 and −0.50 GPa, which is a bulk modulus of 27.7 GPa. Each 1% of volume changes a by 0.18%, b by 0.20% and c by 0.52%, and the angles too.", "The integral of the spin density's size, which is 0.59 μB per atom, changes by −0.99% when squeezed and by +0.88% when stretched, so d ln m/d ln V is 0.47.", "The remaining notes are on the crystal's structure and ground state.", "The crystal's structure is within 0.1 Å of space group R3m.", "The crystal's relaxation began in space group R-3m with 12 atoms in the primitive cell, and didn't keep that symmetry.", "The magnetic order is undecided, since the lowest states are too close to rank with confidence.", "Against the structure on which the magnetic orders were first compared, the lowest one's relaxation strains the crystal by up to 1.1% and shifts atoms by up to 0.21 Å."]}, "run_times": {"this_property": ["r²SCAN+rVV10 relaxation in a fixed cell, 9 runs (24 atoms, 150 k-points, spin-polarised): from 1.8 min (3 steps) to 6.2 min (6 steps) on 16 vCPUs, summing to 31 min."]}}